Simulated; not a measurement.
{"formula": "Y2RuPt3Ge4", "space_group": "P-4m2", "property": "plasma frequency and Fermi velocity", "method": {"name": "r²SCAN", "program": "The DFT code and BoltzTraP2 26.3.1", "known_error": "In our tests on 28 metals, its plasma frequencies missed the measured ones by 13% in the median and were mostly too high, most of all in the magnets Fe and FeSn, at 1.7 and 2.6 times the measured."}, "notes": ["BoltzTraP2 interpolated the bands from 720 irreducible k-points. The sums over the Fermi surface are at 300 K, without spin–orbit coupling. The plasma frequency is Drude's, unscreened. All electrons are taken to have one mean free path λ, which isn't calculated. Correlations that make electrons heavier are left out."], "values": {"plasma_frequency_eV": 4.04, "rms_fermi_velocity_1e5_m_per_s": 5.78, "resistivity_times_mean_free_path_1e-16_ohm_m2": 17.8, "lowest_plasma_frequency_eV": 2.01, "highest_plasma_frequency_eV": 4.75, "resistivity_times_mean_free_path_along_best_axis_1e-16_ohm_m2": 13.0, "resistivity_times_mean_free_path_along_worst_axis_1e-16_ohm_m2": 70.2}, "structure": {"cell": {"a": 4.177, "c": 10.378}, "sites": [["Y", "2g", 0, 0.5, 0.2487], ["Ru", "1a", 0, 0, 0], ["Pt", "1b", 0.5, 0.5, 0], ["Pt", "2g", 0, 0.5, 0.6356], ["Ge", "1c", 0.5, 0.5, 0.5], ["Ge", "1d", 0, 0, 0.5], ["Ge", "2g", 0, 0.5, 0.8704]], "relaxed_in": "r²SCAN", "starting_structure": "a calculated one from the Alexandria database"}, "ground_state": {"method": "r²SCAN", "program": "dft", "energy_above_hull_meV_per_atom": 0, "magnetic_order": "none"}, "notes_on_the_results": {"notes": ["The plasma frequency is 4.75 eV in the ab plane and 2.01 along c, with a root mean square of 4.04. On their own k-mesh, these sums have 0.34 states per eV and atom at the Fermi level.", "The resistivity times λ is 13.0 × 10⁻¹⁶ Ω m² in the ab plane and 70.2 along c, with a harmonic mean of 17.8."]}, "run_times": {"this_property": ["r²SCAN single point with band energies (10 atoms, 256 k-points, bands at 50 k-points): 21 s on 4 vCPUs (AMD EPYC).", "r²SCAN single point with band energies, 6 runs (10 atoms, 256 k-points): from 12 s (bands at 126 k-points) to 36 s (bands at 720 k-points) on 16 vCPUs (AMD EPYC), summing to 2.3 min.", "BoltzTraP2, band interpolation and Boltzmann transport, 4 runs (10 atoms, 5 bands): from 4 s (50 irreducible k-points) to 9 s (720 irreducible k-points) on 4 vCPUs (AMD EPYC), summing to 22 s.", "Together these used 40 vCPU-minutes."]}}